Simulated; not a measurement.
{"formula": "AuGeS", "space_group": "Pca2_1", "property": "plasma frequency and Fermi velocity", "method": {"name": "r²SCAN", "program": "The DFT code and BoltzTraP2 26.3.1", "known_error": "In our tests on 28 metals, its plasma frequencies missed the measured ones by 13% in the median and were mostly too high, most of all in the magnets Fe and FeSn, at 1.7 and 2.6 times the measured."}, "notes": ["BoltzTraP2 interpolated the bands from 1024 irreducible k-points. The sums over the Fermi surface are at 300 K, without spin–orbit coupling. The plasma frequency is Drude's, unscreened. All electrons are taken to have one mean free path λ, which isn't calculated. Correlations that make electrons heavier are left out."], "structure": {"cell": {"a": 6.076, "b": 6.112, "c": 6.367}, "sites": [["Au", "4a", 0.0065, 0.2452, 0], ["Ge", "4a", 0.1055, 0.1373, 0.3847], ["S", "4a", 0.1136, 0.6398, 0.0866]], "relaxed_in": "r²SCAN", "starting_structure": "a calculated one from the Alexandria database"}, "values": {"plasma_frequency_eV": 2.83, "rms_fermi_velocity_1e5_m_per_s": 4.58, "resistivity_times_mean_free_path_1e-16_ohm_m2": 30.7, "lowest_plasma_frequency_eV": 2.27, "highest_plasma_frequency_eV": 3.52, "resistivity_times_mean_free_path_along_best_axis_1e-16_ohm_m2": 21.3, "resistivity_times_mean_free_path_along_worst_axis_1e-16_ohm_m2": 47.5}, "ground_state": {"method": "r²SCAN", "program": "dft", "energy_above_hull_meV_per_atom": 67, "magnetic_order": "none"}, "notes_on_the_results": {"notes": ["The plasma frequency is 3.52 eV along c, 2.53 along b and 2.27 along a, with a root mean square of 2.83. On their own k-mesh, these sums have 0.29 states per eV and atom at the Fermi level.", "The resistivity times λ is 21.3 × 10⁻¹⁶ Ω m² along c, 33.7 along b and 47.5 along a, with a harmonic mean of 30.7."]}, "run_times": {"this_property": ["r²SCAN single point with band energies, 7 runs (12 atoms, 200 k-points): from 14 s (bands at 72 k-points) to 53 s (bands at 1,024 k-points) on 16 vCPUs, summing to 3.9 min.", "BoltzTraP2, band interpolation and Boltzmann transport, 4 runs (12 atoms, 4 bands): from 4 s (72 irreducible k-points) to 8 s (1,024 irreducible k-points) on 4 vCPUs (AMD EPYC), summing to 21 s.", "Together these used 64 vCPU-minutes."]}}